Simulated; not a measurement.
{"material": "amorphous Zn₅₂Si₃₀W₁₈ oxide", "family": "amorphous oxide semiconductors", "design": {"base": "Zn", "second": "W", "second_percent": 18, "third": "Si", "third_percent": 30, "fourth": null, "fourth_percent": 0}, "nominal_atomic_percent": {"O": 62.41, "Si": 11.28, "W": 6.77, "Zn": 19.55}, "method": "One cell of this glass, which learned potentials quenched from the melt and DFT then relaxed. One cell's values scatter about the glass's. Springs kept the hot anions from pairing. So fast a quench leaves more disorder than a real glass has, and the composition may really crystallise or unmix. VASP then calculated the cells in r²SCAN+rVV10 at one k-point, without spin. A cell counts as relaxed if no force is over 0.15 eV/Å. A learned potential proposes how the ions follow a strain or a field, and directions in which it slides are pinned. That can leave one cell's modulus a fifth too high. The moduli are Voigt's averages, an upper bound. Neighbours are counted within 1.32 times the cation's usual distance to its three nearest anions, and their means are over the cations. The mean bond length averages each kind of bond's median. The formation energy is from the elements' crystals and molecules, whose runs had their own cutoff and k-meshes, with no correction. The electrons' responses are plain r²SCAN's. The spectrum is of independent electrons on a finer mesh, with the empty bands raised by HSE06's shift. Tauc's line is fitted where α is 30,000 to 200,000 per cm, and no gap is given where it ends well below the cells' lowest transitions. The index is at 633 nm, from ε∞ in a finite field, with that spectrum's dispersion.", "check_against_measurements": {"summary": "Against measurements on dense films and bulk glasses of oxides and oxynitrides, this method's mean error, and its root-mean-square error in a change, were: density 1% low and 5% (45 cases); Young's modulus 18% low and 21% (29 cases); index 1% high and 3% (34 cases); dielectric constant κ 3% low and 37% (76 cases); Tauc gap 13% low and 23% (31 cases, and 1 with no value). Over amorphous materials of all sorts, they were 1% high and 2% for 50 bond lengths, and 1% high and 13% for 53 coordination numbers. No formation energy or thermal conductivity was compared.", "properties": {"density": {"bar": "met", "least_change_taken_as_resolved": "12%"}, "Young's modulus": {"bar": "missed, with an error in a change of 21% (23% among films), against a bar of 11% and 64% for predicting no change", "least_change_taken_as_resolved": "26%"}, "refractive index": {"bar": "missed, with an error in a change of 4.1% among films, against a bar of 3.5% and 19% for predicting no change", "least_change_taken_as_resolved": "7%"}, "dielectric constant κ": {"bar": "missed, with an error in a change of 37% (45% among films), against a bar of 15% and 90% for predicting no change", "least_change_taken_as_resolved": "57%"}, "mean bond length": {"bar": "missed, with an error in a change of 2.7% among films, against a bar of 2% and 22% for predicting no change", "least_change_taken_as_resolved": "4%"}, "mean coordination number": {"bar": "missed, with an error in a change of 13% (15% among films), against a bar of 10% and 69% for predicting no change", "least_change_taken_as_resolved": "17%"}}}, "atoms_in_the_cell": {"O": 63, "Si": 11, "W": 7, "Zn": 20}, "density_g_per_cm3": 4.78, "youngs_modulus_gpa": 60.219, "mean_coordination": 4.342, "mean_bond_length_angstrom": 1.851, "formation_energy_ev_per_atom": -2.203, "bulk_modulus_gpa": 54.848, "shear_modulus_gpa": 22.862, "failures": [], "structure_from_the_learned_potential": {"cubic_cell_side_angstrom": 11.159, "positions_angstrom": {"O": [[5.108, 8.343, 3.603], [7.734, 8.587, 7.994], [0.538, 3.558, 9.637], [3.666, 6.534, 6.048], [6.03, 9.44, 6.107], [1.514, 0.811, 5.166], [5.12, 1.653, 8.205], [10.3, 7.967, 7.76], [9.864, 2.571, 3.017], [10.655, 5.986, 9.457], [3.018, 7.188, 1.137], [8.728, 7.196, 5.374], [3.614, 0.199, 9.809], [6.35, 0.962, 5.776], [0.144, 10.335, 6.678], [5.428, 7.596, 7.95], [2.815, 9.331, 7.898], [4.406, 0.902, 3.962], [8.247, 1.498, 0.385], [3.135, 3.164, 10.742], [4.467, 2.779, 5.888], [1.185, 8.52, 9.933], [4.032, 3.753, 2.646], [4.106, 6.075, 9.828], [5.897, 5.568, 3.721], [1.138, 3.624, 2.557], [9.083, 9.299, 10.891], [8.372, 10.65, 6.182], [7.959, 8.76, 2.191], [5.315, 10.521, 1.706], [11.024, 1.674, 7.412], [6.588, 3.4, 10.361], [5.084, 5.398, 0.992], [9.771, 11.017, 8.757], [6.27, 2.871, 4.037], [10.427, 5.485, 6.987], [10.568, 5.599, 3.129], [1.261, 0.164, 9.062], [2.665, 2.65, 7.751], [1.54, 6.664, 7.704], [7.354, 4.177, 1.8], [6.982, 10.354, 3.882], [7.525, 5.327, 7.311], [2.041, 9.121, 5.03], [3.887, 8.679, 10.335], [0.47, 3.595, 5.237], [0.836, 10.662, 2.9], [8.971, 4.359, 4.872], [0.422, 5.493, 0.644], [6.159, 0.764, 10.398], [7.039, 6.473, 10.431], [11.112, 7.83, 1.931], [1.831, 10.174, 0.534], [8.449, 2.655, 7.985], [9.596, 3.964, 10.951], [5.828, 8.057, 0.995], [2.401, 1.282, 1.651], [5.712, 2.228, 1.383], [4.935, 4.17, 8.116], [9.09, 6.395, 1.066], [10.335, 9.48, 4.512], [10.99, 0.844, 0.781], [5.711, 10.253, 8.538]], "Si": [[6.172, 8.983, 7.666], [4.238, 2.822, 7.476], [0.011, 6.63, 8.048], [10.558, 6.326, 1.645], [6.711, 2.001, 0.129], [10.959, 4.746, 10.476], [0.047, 0.159, 7.99], [5.293, 1.828, 4.855], [6.91, 10.638, 5.458], [1.218, 0.219, 1.424], [5.111, 0.398, 9.253]], "W": [[4.518, 6.938, 0.24], [8.853, 5.593, 6.09], [5.808, 4.08, 2.724], [10.944, 3.839, 3.627], [2.55, 9.645, 9.611], [6.176, 9.26, 2.547], [0.857, 10.377, 4.763]], "Zn": [[6.858, 3.569, 8.398], [4.812, 6.771, 4.677], [1.402, 2.351, 6.346], [2.122, 2.039, 9.593], [4.105, 6.102, 7.846], [2.464, 7.922, 6.554], [1.412, 8.296, 0.78], [9.715, 8.847, 2.85], [7.981, 7.858, 0.33], [9.475, 8.976, 6.253], [9.413, 11.135, 10.988], [4.292, 1.006, 2.074], [7.897, 4.989, 0.157], [8.571, 0.911, 7.391], [10.187, 2.98, 8.618], [4.673, 4.127, 10.33], [7.084, 6.762, 8.62], [2.654, 3.239, 1.395], [9.758, 2.454, 1.09], [9.369, 8.998, 9.092]]}}, "structure_relaxed_by_dft": {"cubic_cell_side_angstrom": 11.076, "positions_angstrom": {"O": [[5.039, 8.342, 3.605], [7.674, 8.459, 7.876], [0.585, 3.556, 9.557], [3.576, 6.438, 5.959], [5.985, 9.396, 6.026], [1.5, 0.827, 5.044], [5.092, 1.64, 8.144], [10.278, 7.941, 7.69], [9.801, 2.407, 3.084], [10.54, 5.94, 9.385], [3.049, 7.128, 1.201], [8.623, 7.112, 5.29], [3.612, 0.182, 9.765], [6.331, 1.013, 5.782], [0.218, 10.26, 6.626], [5.318, 7.532, 7.836], [2.802, 9.262, 7.839], [4.409, 0.876, 3.958], [8.194, 1.484, 0.439], [3.118, 3.118, 10.72], [4.413, 2.792, 5.842], [1.198, 8.404, 9.886], [3.993, 3.758, 2.72], [3.999, 6.011, 9.773], [5.927, 5.583, 3.695], [1.051, 3.598, 2.496], [8.993, 9.236, 10.803], [8.335, 10.578, 6.128], [7.899, 8.716, 2.202], [5.273, 10.466, 1.627], [10.944, 1.659, 7.34], [6.574, 3.389, 10.276], [5.075, 5.297, 1.008], [9.692, 10.937, 8.684], [6.256, 2.88, 4.014], [10.336, 5.47, 6.92], [10.382, 5.518, 3.073], [1.256, 0.142, 9.036], [2.625, 2.592, 7.717], [1.569, 6.579, 7.683], [7.369, 4.13, 1.801], [6.928, 10.384, 3.826], [7.419, 5.264, 7.225], [2.083, 9.055, 4.945], [3.905, 8.582, 10.274], [0.514, 3.632, 5.212], [0.764, 10.53, 2.84], [8.918, 4.246, 4.826], [0.46, 5.485, 0.641], [6.15, 0.765, 10.325], [6.86, 6.423, 10.357], [11.048, 7.772, 1.951], [1.855, 10.091, 0.518], [8.425, 2.703, 7.877], [9.555, 3.917, 10.898], [5.804, 7.983, 1.025], [2.374, 1.275, 1.69], [5.644, 2.272, 1.372], [4.872, 4.151, 8.077], [9.031, 6.379, 0.964], [10.246, 9.388, 4.51], [10.928, 0.853, 0.726], [5.701, 10.161, 8.475]], "Si": [[6.11, 8.898, 7.57], [4.191, 2.802, 7.431], [0.024, 6.581, 7.995], [10.468, 6.286, 1.624], [6.679, 2.004, 0.148], [10.903, 4.719, 10.411], [0.063, 0.15, 7.938], [5.274, 1.85, 4.829], [6.871, 10.611, 5.414], [1.206, 0.209, 1.412], [5.101, 0.386, 9.19]], "W": [[4.515, 6.864, 0.24], [8.761, 5.515, 6.019], [5.784, 4.095, 2.69], [10.804, 3.777, 3.628], [2.547, 9.558, 9.566], [6.126, 9.239, 2.545], [0.846, 10.283, 4.723]], "Zn": [[6.801, 3.534, 8.311], [4.756, 6.722, 4.627], [1.417, 2.324, 6.261], [2.103, 1.998, 9.576], [3.931, 6.048, 7.797], [2.439, 7.879, 6.48], [1.445, 8.206, 0.822], [9.665, 8.838, 2.799], [7.862, 7.824, 0.327], [9.341, 8.857, 6.198], [9.337, 11.071, 10.878], [4.261, 1.012, 2.074], [7.83, 4.954, 0.137], [8.586, 0.973, 7.26], [10.149, 3.003, 8.536], [4.642, 4.074, 10.268], [6.945, 6.659, 8.537], [2.641, 3.243, 1.457], [9.698, 2.435, 1.143], [9.273, 8.926, 9.006]]}}, "run_times": ["melt and quench on the learned potential PET-MAD-S 1.6 (with VASP's single points, to correct its pressure), 6 runs (99 to 101 atoms): 1,908 to 5,540 s each on 16 vCPUs (AMD EPYC, Intel Xeon).", "r²SCAN+rVV10 relaxation in VASP, 6 runs (99 to 101 atoms): 859 to 11,840 s each on 16 vCPUs (AMD EPYC, Intel Xeon).", "r²SCAN response to a field in VASP, 4 runs (99 to 101 atoms): 1,280 to 3,815 s each on 16 vCPUs (AMD EPYC, Intel Xeon).", "r²SCAN+rVV10 force constants in VASP, 4 runs (99 to 101 atoms): 1,350 to 2,319 s each on 16 vCPUs (AMD EPYC, Intel Xeon).", "r²SCAN+rVV10 elastic constants in VASP, 6 runs (99 to 101 atoms): 1,709 to 2,323 s each on 16 vCPUs (AMD EPYC, Intel Xeon).", "HSE06 levels in VASP, 4 runs (99 to 101 atoms): 198 to 301 s each on 16 vCPUs (AMD EPYC, Intel Xeon).", "r²SCAN optical spectrum in VASP, 4 runs (99 to 101 atoms): 1,194 to 1,649 s each on 16 vCPUs (AMD EPYC, Intel Xeon).", "r²SCAN response to a field in VASP (again, by damped steps, as the Born charges had missed their sum rule) (100 atoms): 4,837 s on 16 vCPUs (AMD EPYC)."]}